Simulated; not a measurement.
{"formula": "Sn(SeO3)2", "space_group": "P2_1/c", "property": "point defect", "of": {"defect": "Mn on Sn's site"}, "method": {"name": "r²SCAN supercell at one k-point, searched from several starting structures in PBEsol, corrected for its size, and set against HSE06's band edges", "program": "VASP 6.6.1, with our DFT code for the band edges and the permittivity, and pydefect 0.10.1 for the correction", "known_error": "Twenty-nine levels of Ti to Cu, nearly all in tetrahedral semiconductors, were 0.2 eV from measured ones on average, but both in gaps of over 3.5 eV were 0.8 too high; formation energies were 0.5 eV off for Schottky and Frenkel pairs, nearly all in halides, and a like calculation of neutral oxygen vacancies was 0.8 eV off."}, "notes": ["Charges from +3 to −3 were calculated, in a supercell of 54 atoms whose images lie 9.6 Å apart. There, at one mean-value k-point, away from Γ, VASP relaxed 40 defect structures with PBEsol, and then, with r²SCAN, the best at each charge that the defect held. A relaxation stops, often at its first step in the second functional, once it is predicted to gain under 4 meV more in the first or 8 meV in the second, and that gain is counted. One that runs out of steps may have up to 50 meV left. The size correction (after Kumagai and Oba) uses a static permittivity of 5.3 to 12.5 by axis.", "Only the nearest neighbours are listed, so longer bonds may be left out.", "The remaining notes are on the crystal's structure and ground state.", "The gap in r²SCAN is typically 20 to 30% too narrow, by our tests."], "caution": "Some of these results are doubtful; see the notes after them.", "structure": {"cell": {"a": 4.811, "b": 8.594, "c": 7.036, "beta": 111.43}, "sites": [["Sn", "2a", 0, 0, 0], ["Se", "4e", 0.3616, 0.1509, 0.6883], ["O", "4e", 0.0827, 0.0646, 0.7433], ["O", "4e", 0.2782, 0.1567, 0.1984], ["O", "4e", 0.3493, 0.6538, 0.5794]], "relaxed_in": "r²SCAN", "starting_structure": "a calculated one from the Materials Project"}, "values": {"stable_charges": null, "transition_levels": null, "formation_energy_with_fermi_level_at_valence_band_top_eV": null, "formation_energy_with_fermi_level_in_mid_gap_eV": null}, "ground_state": {"method": "r²SCAN", "program": "our DFT code", "energy_above_hull_meV_per_atom": 0, "magnetic_order": "none"}, "notes_on_the_results": {"notes": ["The band edges are HSE06's, by our DFT code, 5.0 eV apart. Aligned by the mean electrostatic potential, HSE06's valence-band top lies 0.61 eV below r²SCAN's, and its conduction-band bottom 0.33 eV above r²SCAN's, whose gap is 4.01 eV with the supercell's settings. These values leave out spin–orbit coupling, which hardly changes the ground state's gap. Unless it is said below, a deep level stays put while those edges move, so its depth changes by that edge's shift.", "The defect's levels aren't settled, since at a charge of −3 the whole cell rearranged. Started from the same rearrangement, the perfect supercell gains nothing that matters in PBEsol, so the rearrangement is the defect's own, and reaches too far for this cell.", "The study goes on without counting those runs of the defect, so none of the numbers below is settled. That leaves no calculated state at a charge of −3, though one there may be stable. It may lie far lower, so any formation energy below may be far too high, and any charge beyond those that were calculated is a guess. As the Fermi level rises through the gap, the defect's charge goes from 0 to −1, then −2. (0/−1) lies 2.68 eV above the valence-band top and 2.27 eV below the conduction-band bottom. (−1/−2) lies 3.73 eV above the valence-band top and 1.22 eV below the conduction-band bottom.", "At a charge of 0, with three unpaired electrons and 96% of the atoms' spin on one Mn, it has 6 O at 1.89 to 1.92 Å, where Sn had 6 O at 2.05 Å. At a charge of −1, with four unpaired electrons and 93% of the atoms' spin on one Mn, it has 6 O at 1.91 to 2.05 Å, where Sn had 6 O at 2.05 Å. At a charge of −2, with five unpaired electrons and 94% of the atoms' spin on one Mn, it has 6 O at 2.08 to 2.12 Å, where Sn had 6 O at 2.05 Å.", "Formation energy, not settled: 0.39 eV with the Fermi level in mid-gap (0.39 eV at the valence-band top and −3.09 eV at the conduction-band bottom), under the conditions of growth that favour the defect most, with chemical potentials, counted from the elements at 0 K, of −3.86 eV for Mn and −3.30 eV for Sn, in equilibrium with solid Mn(SeO₃)₂ from the Materials Project. Where the energy is below zero, the defect would form until it had moved the Fermi level.", "At a charge of −1 the defect can capture a hole from the valence-band top, which frees 2.68 eV. Its luminescence isn't settled, since its levels aren't, so these numbers are only for information. The atoms then move, by 2.7 amu^½ Å in mass-weighted distance, and give 0.93 eV to phonons, so the emission peaks at 1.76 eV. Of that relaxation, 0.35 eV is the correction for the cell's size, mostly for the ions' polarisation beyond it. The motion and its forces are only those within the cell. By the forces that set off that motion, the phonons' mean energy is 74 meV, and so the Huang–Rhys factor is 12. That makes the band 0.62 eV wide at half its height in the cold, and 0.65 eV at 300 K. The two states' parabolas cross 0.84 eV up, which is the classical barrier to capture without light. Any error in HSE06's gap passes into these energies.", "At a charge of −3 at least one starting structure didn't settle, or rearranged the whole cell, and is left out. Where Mn has a partly filled d or f shell, its levels are less sure, since r²SCAN misplaces such a shell. At a charge of +3 a state with four unpaired electrons lay lowest in PBEsol, but had some of its charge in a band. So the one that was kept, with no unpaired electrons, may be an excited state, and that charge more stable than it seems.", "These further numbers aren't settled. A state at a charge of −3 isn't counted, since the whole cell rearranged. If it is counted, then by r²SCAN's own states, at +3, +2, +1, 0, −1, −2 and −3, the uncounted state at a charge of −3 misses being stable by 0.31 eV.", "Another form of this crystal is 3 meV per atom lower, so this one may be unstable to a distortion that this supercell can't hold."]}, "run_times": {"this_property": ["Our DFT code, r²SCAN single point (18 atoms, 40 k-points): 13 s on 4 vCPUs (AMD EPYC).", "Our DFT code, HSE06 single point with band energies (18 atoms, 24 k-points, bands at 2 k-points): 61 s on 16 vCPUs (AMD EPYC).", "Our DFT code, r²SCAN single point with band energies (18 atoms, 72 k-points, bands at 4 k-points): 25 s on 4 vCPUs (AMD EPYC).", "Our DFT code, r²SCAN DFPT Γ-point phonons, permittivity and Born charges with their ground state (18 atoms, 40 k-points, further k-points of its own for the field's response): 45 s on 16 vCPUs (AMD EPYC).", "pydefect, finite-size charge corrections, 44 runs: 2 to 3 s each on 4 vCPUs, summing to 91 s.", "Its runs, timed or not, include those on the perfect crystal, and any on an element, but not those behind its hull of competing phases."]}}